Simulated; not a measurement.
{"formula": "KMgCrF6", "space_group": "P-31c", "property": "band gap", "method": {"name": "HSE06, without phonons or spin–orbit coupling", "program": "dft", "known_error": "In our tests on 44 magnetic insulators of 3d metals, HSE06 missed the measured gap, mostly an edge of absorption, by 0.7 eV on average, and was usually too wide."}, "notes": ["Excitations within a partly filled d shell can absorb light far below this gap.", "Coordinates of k are in the reciprocal axes of the conventional cell.", "The remaining notes are on the crystal's structure and ground state.", "r²SCAN+U can choose the wrong magnetic order, or give one to a crystal that really has none."], "caution": "The crystal's structure or ground state is in some doubt; see the notes after the results.", "structure": {"cell": {"a": 5.21, "c": 11.436}, "sites": [["K", "2b", 0, 0, 0], ["Mg", "2c", "1/3", "2/3", 0.25], ["Cr", "2d", "2/3", "1/3", 0.25], ["F", "12i", 0.0106, 0.3778, 0.6575]], "relaxed_in": "r²SCAN+U (U = 1 eV on Cr)", "starting_structure": "a calculated one from the Alexandria database"}, "values": {"band_gap_eV": 6.01, "gap_type": "direct", "valence_top_at": "M", "conduction_bottom_at": "M", "least_direct_gap_eV": 6.01, "sizes_of_the_largest_moments_within_atomic_spheres_μB": {"Cr": 2.44}}, "ground_state": {"method": "r²SCAN+U", "program": "dft", "energy_above_hull_meV_per_atom": 8, "band_gap_eV": 4.23, "magnetic_order": "ferromagnetic", "kind_of_order_is_decided_in_this_method": false}, "notes_on_the_results": {"notes": ["Both edges belong to the majority spin.", "The conduction bands are as low at a point near k = (0.63, −0.25, 0.25), to within 0.01 eV.", "The remaining notes are on the crystal's structure and ground state.", "The magnetic order is undecided, since the lowest states are too close to rank with confidence."]}, "run_times": {"this_property": ["HSE06 single point with band energies (18 atoms, 32 k-points, bands at 1 k-point, spin-polarised): 22 s on 16 vCPUs (AMD EPYC)."]}}